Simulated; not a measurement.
{"formula": "Sr6Sn2NF", "space_group": "Fm-3m", "property": "Mössbauer parameters", "of": {"nucleus": "119Sn"}, "method": {"name": "r²SCAN+rVV10", "program": "dft", "known_error": "In our tests its isomer shifts missed 27 measured ones by 0.12 mm/s on average, and its splittings were typically a quarter off, and too large for tin(II)."}, "notes": ["The parameters are for atoms at rest. Velocities are for the γ ray of 23.87 keV.", "The isomer shift is against CaSnO₃ or SnO₂, from the density at the nucleus by a straight line that is fitted to the measured shifts of 27 sites. How well it ranks similar crystals hasn't been tested.", "The values leave out spin–orbit coupling.", "The remaining notes are on the crystal's structure and ground state.", "The ground state's two gaps alone don't show whether spin–orbit coupling has inverted the bands.", "With spin–orbit coupling a gap in r²SCAN+rVV10 is usually too narrow, unless the bands are inverted, so it needn't be nearer the real one than the gap without."], "caution": "The crystal's structure or ground state is in some doubt; see the notes after the results.", "structure": {"cell": {"a": 10.383}, "sites": [["Sr", "24e", 0.2422, 0, 0], ["Sn", "8c", 0.25, 0.25, 0.25], ["N", "4a", 0, 0, 0], ["F", "4b", 0.5, 0.5, 0.5]], "relaxed_in": "r²SCAN+rVV10", "starting_structure": "a calculated one from the Materials Project"}, "values": {"sites": {"Sn": {"isomer_shift_mm_per_s": 1.72, "quadrupole_splitting_mm_per_s": 0}}}, "ground_state": {"method": "r²SCAN+rVV10", "program": "dft", "energy_above_hull_meV_per_atom": 0, "magnetic_order": "none"}, "notes_on_the_results": {"notes": ["By Löwdin's projections, Sn's valence shell holds 1.29 s and 3.30 p electrons. These counts move charge from anions to cations, so they compare only between sites with like neighbours, and to about 0.03 electron. In a few test crystals an s electron was worth about +3.6 mm/s of shift, and a p electron −0.4.", "The remaining notes are on the crystal's structure and ground state.", "In r²SCAN+rVV10, a gap as narrow as this crystal's is often half the real one, or less."]}, "run_times": {"this_property": ["r²SCAN+rVV10 single point with electric field gradients (10 atoms, 5×5×5 k-mesh): 12 s on 4 vCPUs (AMD EPYC).", "r²SCAN+rVV10 single point (10 atoms, 5×5×5 k-mesh): 12 s on 4 vCPUs (AMD EPYC).", "Together these used 96 vCPU-seconds."]}}